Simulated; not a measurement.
{"formula": "Sr2Ag3Zn4Ga", "space_group": "P-4m2", "property": "optical response and colour of a metal", "method": {"name": "r²SCAN", "program": "dft", "known_error": "In our tests on 21 metals, its reflectance near 633 nm missed the measured one by 4 percentage points in the median, but by 19 to 28 in copper, TiN and AuAl₂, and in an earlier test by 38 in VN."}, "notes": ["The spectrum is that of independent particles, without local fields or spin–orbit coupling. The free electrons' damping isn't calculated, but taken as 0.1 eV. The transitions between bands are smeared by 0.1 eV, and their lifetimes, which would smooth peaks and dips, are left out.", "A reflectance is a flat surface's at normal incidence, and the colour is that of its mirror reflection in daylight. They and ε are means over polarisations. The film is free-standing and has that mean ε, and the sunlight is AM1.5G. The sphere is far smaller than the wavelength, and a value for a range is a mean over photon energy. The dip is the lowest clear local minimum from 390 to 750 nm, and its place is only rough.", "r²SCAN puts the filled d bands of Ag too high, so any transitions from them begin too low, in a true metal by some tenths of an eV.", "The lowest plasmon is taken as the first energy at which ε₁ rises through zero with an ε₂ under 2, or under 5 if that zero is sharp. The strongest peak of energy loss can lie far higher. Over 8 eV ε₁ often grazes zero, so the plasmon can be many eV wide, and another zero could have counted. Its energy hasn't been tested against measurement."], "structure": {"cell": {"a": 4.455, "c": 10.782}, "sites": [["Sr", "2g", 0, 0.5, 0.2462], ["Ag", "1a", 0, 0, 0], ["Ag", "2g", 0, 0.5, 0.6311], ["Zn", "1c", 0.5, 0.5, 0.5], ["Zn", "1d", 0, 0, 0.5], ["Zn", "2g", 0, 0.5, 0.8738], ["Ga", "1b", 0.5, 0.5, 0]], "relaxed_in": "r²SCAN", "starting_structure": "a calculated one from the Alexandria database"}, "values": {"unscreened_plasma_energy_of_free_electrons_eV": 4.99, "least_unscreened_plasma_energy_over_polarisations_eV": 4.0, "polarisation_of_plasmon_and_onset": "across c", "lowest_plasmon_eV": 10.09, "interband_onset_eV": null, "reflectance_percent": {"450 nm": 72, "550 nm": 78, "633 nm": 76, "650 nm": 75}, "permittivity_at_633_nm": {"ε1": -19, "ε2": 17}, "dip_in_reflectance": {"wavelength_nm": 720, "reflectance_percent": 72}, "interband_ε2": {"0.5 eV": 96, "0.75 eV": 50, "1 eV": 44, "1.25 eV": 34, "1.5 eV": 23, "2 eV": 15, "3 eV": 4.5, "5 eV": 3.8}, "plasmonic_quality_−ε1/ε2_at_633_nm": 1.1, "colour_CIELAB": {"L*": 91, "a*": -3, "b*": 4, "C*": 5}, "sunlight_absorbed_by_an_opaque_piece_percent": 24, "daylight_through_a_10_nm_film_percent": 30, "width_of_hyperbolic_range_eV": 0.0, "absorption_of_a_small_sphere_in_water_um2_per_um3": {"400 to 700 nm": 22, "700 to 1350 nm": 3.5}, "mean_interband_ε2_from_800_to_2500_nm": 44}, "ground_state": {"method": "r²SCAN", "program": "dft", "energy_above_hull_meV_per_atom": 53, "magnetic_order": "none"}, "notes_on_the_results": {"notes": ["The free electrons' plasma energy is 4.99 eV (5.4 across c and 4.0 along c). The plasmon is given for light polarised across c, where the crystal conducts best. With the transitions between bands, the lowest plasmon lies at 10.09 eV, where that polarisation's ε₁ rises through zero and ε₂, with the free electrons' part, is 1.1.", "Up to 8 eV, the mean ε₂ of the transitions between bands has local peaks of 4.3 at 4.2 eV and 4.4 at 5.4 eV. For light polarised across c, the ε₂ of the transitions between bands is already over 1 at 0.3 eV, the lowest energy that is looked at, so no onset is given. A clear window, in which it stays under 1 just above the plasmon, is looked for only where the plasmon lies under 5 eV.", "Between 0.5 and 5 eV, a small sphere of it in water absorbs with its most prominent peak at 3.45 eV, where its cross-section for each volume is 109 μm² per μm³ and ε is −4.2 + 3.1i for the polarisation that absorbs most. The sphere's plasmon needs ε₁ near −3.5 and a small ε₂.", "From 3.76 eV to 4.07 eV, ε₁ is negative for one polarisation and positive for another. But to count as hyperbolic it has to be larger in size than ε₂ in both, and no such range is 0.05 eV wide. Within that stretch it comes nearest at 3.92 eV, where ε is −2.5 + 3.1i across c and 0.96 + 5.0i along c."]}, "run_times": {"this_property": ["r²SCAN single point with independent-particle optics (10 atoms, 294 k-points, 147-point k-mesh for the optics, 144 bands, k·p interpolation between the k-points): 1.7 min on 4 vCPUs (AMD EPYC)."]}}